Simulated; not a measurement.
{"formula": "NpS3", "space_group": "P2_1/m", "property": "band gap", "method": {"name": "HSE06, without phonons or spin–orbit coupling", "program": "dft", "known_error": "We have no test on such magnets, and in our tests on four magnetic dioxides of actinides HSE06 missed the measured gap by 0.3 eV on average."}, "notes": ["The least direct gap is taken within one spin.", "HSE06's band edges were sought on its k-mesh, at points where the ground state's bands lie at or near their edges, and where its own levels pointed to a narrower gap. So a place that symmetry doesn't fix is usually taken from those bands, and is only rough.", "HSE06 with spin–orbit coupling isn't set up here for magnets.", "Spin–orbit coupling, which is left out, splits a partly filled f shell, and may change this gap markedly.", "Coordinates of k are in the reciprocal axes of the conventional cell.", "The remaining notes are on the crystal's structure and ground state.", "A partly filled 5f shell has several states in r²SCAN, and a calculation can end in one that is up to 0.1 eV per atom above the lowest, with another gap and another ranking of the magnetic orders.", "The ground state's moments on neptunium are the spins alone, without the orbital moments that spin–orbit coupling brings. The real moments on neptunium, and their order, may be quite different, or they may vanish.", "r²SCAN puts the filled 5f levels of neptunium too high and the empty ones too low, which can close a gap, and then makes its magnetic order unreliable.", "r²SCAN+rVV10 can give a metal moments that are too large, or that the real one lacks, and can choose the wrong order."], "caution": "The crystal's structure or ground state is in some doubt; see the notes after the results.", "values": {"band_gap_eV": 1.32, "gap_type": "indirect", "valence_top_at": "Γ", "conduction_bottom_at": "near k = (0, 0.25, 0.5)", "least_direct_gap_eV": 1.35, "least_direct_gap_at": "Γ", "band_gap_with_spin_orbit_eV": null}, "structure": {"cell": {"a": 5.351, "b": 4.005, "c": 8.919, "beta": 97.42}, "sites": [["Np", "2e", 0.217, 0.25, 0.3459], ["S", "2e", 0.0201, 0.25, 0.8313], ["S", "2e", 0.637, 0.25, 0.839], ["S", "2e", 0.7361, 0.25, 0.4392]], "relaxed_in": "r²SCAN+rVV10", "starting_structure": "a guess, made by putting other elements into another crystal's structure, and relaxing or resizing it with learned potentials"}, "ground_state": {"method": "r²SCAN+rVV10", "program": "dft", "energy_above_hull_meV_per_atom": 0, "band_gap_eV": 0.0, "band_gap_with_spin_orbit_eV": 0.0, "magnetic_order": "ferromagnetic", "kind_of_order_is_decided_in_this_method": false}, "notes_on_the_results": {"notes": ["Both edges belong to the majority spin.", "The structure was relaxed as a metal's, since r²SCAN+rVV10 leaves it no gap.", "The remaining notes are on the crystal's structure and ground state.", "The magnetic order is undecided, since the lowest states are too close to rank with confidence.", "The ground state's bands, in r²SCAN+rVV10, touch or overlap only slightly, and that functional can close a real gap."]}, "run_times": {"this_property": ["HSE06 single point with band energies, 2 runs (8 atoms, 80 k-points, bands at 8 k-points, spin-polarised): 6.3 to 6.6 min each on 16 vCPUs (AMD EPYC).", "PBEsol+U single point, 2 runs (8 atoms, 18 k-points, spin-polarised): 7 to 53 s each on 4 vCPUs (AMD EPYC).", "PBEsol+U search for the lowest filling of the orbitals (8 atoms, 18 k-points, spin-polarised, light settings): 1.8 min on 4 vCPUs (AMD EPYC).", "Together these used 3.6 vCPU-hours."]}}